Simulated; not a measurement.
{"formula": "LaAgZn3", "space_group": "Cmcm", "property": "plasma frequency and Fermi velocity", "method": {"name": "r²SCAN", "program": "The DFT code and BoltzTraP2 26.3.1", "known_error": "In our tests on 28 metals, its plasma frequencies missed the measured ones by 13% in the median and were mostly too high, most of all in the magnets Fe and FeSn, at 1.7 and 2.6 times the measured."}, "notes": ["BoltzTraP2 interpolated the bands from 1184 irreducible k-points. The sums over the Fermi surface are at 300 K, without spin–orbit coupling. The plasma frequency is Drude's, unscreened. All electrons are taken to have one mean free path λ, which isn't calculated. Correlations that make electrons heavier are left out."], "structure": {"cell": {"a": 6.491, "b": 10.483, "c": 5.925}, "sites": [["La", "4c", 0, 0.229, 0.25], ["Ag", "4c", 0, 0.8998, 0.25], ["Zn", "4c", 0, 0.6516, 0.25], ["Zn", "8e", 0.2972, 0, 0]], "relaxed_in": "r²SCAN", "starting_structure": "a calculated one from the Alexandria database"}, "values": {"plasma_frequency_eV": 3.95, "rms_fermi_velocity_1e5_m_per_s": 3.93, "resistivity_times_mean_free_path_1e-16_ohm_m2": 14.1, "lowest_plasma_frequency_eV": 3.33, "highest_plasma_frequency_eV": 4.5, "resistivity_times_mean_free_path_along_best_axis_1e-16_ohm_m2": 10.4, "resistivity_times_mean_free_path_along_worst_axis_1e-16_ohm_m2": 20.8}, "ground_state": {"method": "r²SCAN", "program": "dft", "energy_above_hull_meV_per_atom": 24, "magnetic_order": "none"}, "notes_on_the_results": {"notes": ["The plasma frequency is 4.50 eV along c, 3.93 along a and 3.33 along b, with a root mean square of 3.95. On their own k-mesh, these sums have 0.78 states per eV and atom at the Fermi level.", "The resistivity times λ is 10.4 × 10⁻¹⁶ Ω m² along c, 14.4 along a and 20.8 along b, with a harmonic mean of 14.1."]}, "run_times": {"this_property": ["r²SCAN single point with band energies, 7 runs (10 atoms, 240 k-points): from 9 s (bands at 72 k-points) to 85 s (bands at 1,184 k-points) on 16 vCPUs (AMD EPYC), summing to 3.1 min.", "BoltzTraP2, band interpolation and Boltzmann transport, 4 runs (10 atoms, 6 bands): from 3 s (72 irreducible k-points) to 9 s (1,184 irreducible k-points) on 4 vCPUs (AMD EPYC), summing to 22 s.", "Together these used 51 vCPU-minutes."]}}